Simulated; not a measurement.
{"formula": "Y2Zn2In3", "space_group": "Cmcm", "property": "orbital make-up of the electronic states", "method": {"name": "r²SCAN, with Löwdin's projections of the states", "program": "our DFT code", "known_error": "In our tests on 61 crystals, our DFT code and VASP agreed within 0.05 eV on a centre and 1 point on a share nine times in ten, but another choice of orbitals often changes a share by 10 to 60% of itself, and typically moves a centre by 0.1 eV, or by 0.3 for an early metal's d and 0.7 for a metal's p."}, "notes": ["Our DFT code projects the states on free atoms' orbitals, made orthogonal by Löwdin's method, and our own script averages over energy, so counts and shares are approximate.", "A shell's centre is the mean energy of the middle 80% of its filled states, over all its element's atoms, and its marks are the means around their 10% and 90% points. Its count includes its share of the bonds, so a formally empty shell has one too.", "In our tests against measurement (in arXiv:1505.05245 and arXiv:2007.11150), r²SCAN put the d states of Zn and Cd 1.6 to 3.2 eV too high.", "Energies are from the Fermi level, and states are counted down to −17 eV. A shell may have gaps between its marks, so its centre is a mean and needn't be a level. Weight in a distant band can pull a mark far out, and the centre too.", "Densities of states are of both spins, and are converged to about 5%, except beside narrow peaks and in dips. Those at the Fermi level are averaged over about 0.1 eV, so beside a steep edge they take in its tail.", "The rest of the states lies in shells that aren't named, such as most elements' outer s, or in no orbital, as between the atoms. Most metals' empty p shells aren't projected on, so their neighbours' counts and shares take in part of that weight.", "The d shell of Y is wide enough to take in part of the neighbours' states, so its weight in the filled states and at the Fermi level can be too high.", "These states are calculated without spin–orbit coupling, which would split In 5p."], "structure": {"cell": {"a": 4.518, "b": 19.822, "c": 7.219}, "sites": [["Y", "4c", 0, 0.0449, 0.25], ["Y", "4c", 0, 0.8401, 0.25], ["Zn", "8f", 0, 0.3092, 0.5609], ["In", "4c", 0, 0.2209, 0.25], ["In", "8f", 0, 0.4339, 0.0586]], "relaxed_in": "r²SCAN", "starting_structure": "a guess, made by putting other elements into a known structure and scaling its cell"}, "values": {"filled_shells": {"Y 4d": {"electrons_per_atom": 2.1, "centre_eV": -1.91, "lower_mark_eV": -6.1, "upper_mark_eV": -0.4}, "Zn 3d": {"electrons_per_atom": 10.0, "centre_eV": -7.72, "lower_mark_eV": -8.0, "upper_mark_eV": -7.5}, "In 5s": {"electrons_per_atom": 1.2, "centre_eV": -6.13, "lower_mark_eV": -8.5, "upper_mark_eV": -2.6}, "In 5p": {"electrons_per_atom": 2.7, "centre_eV": -2.51, "lower_mark_eV": -6.5, "upper_mark_eV": -0.7}}, "states_at_the_fermi_level_per_eV_per_atom": 0.26, "mean_states_per_eV_per_atom_in_ranges_from_the_fermi_level": {"−1.5 to 0 eV": 0.56, "−0.3 to 0 eV": 0.27, "0 to 0.3 eV": 0.28, "0 to 1.5 eV": 0.4}, "shares_at_the_fermi_level_percent": {"Y 4d": 59, "In 5p": 30, "In 5s": 2, "Zn 3d": 1, "the rest": 8}, "states_at_the_fermi_level_per_eV_per_atom_of_its_element": {"Y 4d": 0.54, "Zn 3d": 0.006, "In 5s": 0.013, "In 5p": 0.18}}, "ground_state": {"method": "r²SCAN", "program": "our DFT code", "energy_above_hull_meV_per_atom": 82, "magnetic_order": "none"}, "notes_on_the_results": {"notes": ["Within 1.5 eV of the Fermi level the density of states, per eV and atom and averaged over about 0.1 eV, is highest (0.83) at −0.80 eV. It stays above half of that from −1.88 to −0.43 eV, which reaches beyond those 1.5 eV. Within 1.5 eV of the Fermi level it is lowest (0.23) at +0.35 eV."]}, "run_times": {"this_property": ["Our DFT code, r²SCAN single point with density of states (14 atoms, 320 k-points, 2,025-point k-mesh for the density of states): 66 s on 16 vCPUs (AMD EPYC)."]}}